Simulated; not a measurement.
{"material": "amorphous B₆₀Al₄₀ oxide", "nominal_atomic_percent": {"Al": 16.0, "B": 24.0, "O": 60.0}, "how_its_cells_were_made": "The learned potential PET-MAD-S 1.6 cooled 6 melts of about 100 atoms (starting temperature 3100 to 3600 K) at 84 to 99 K/ps, with its pressure corrected to DFT's, to 45% of their starting temperature, and then to 300 K in a few ps. VASP, in r²SCAN+rVV10 without spin, then relaxed each glass's atoms and volume at 0 K. Springs kept the hot anions from pairing. So fast a quench leaves more disorder than a real glass has, and the composition may really crystallise or unmix.", "caution": "Some of these results are doubtful; see the notes after them.", "cells": 6, "density": {"method": "The volume that VASP's r²SCAN+rVV10 gave after the learned potential's quench.", "known_error": "It was 4% from the measured density (root mean square) in 45 oxide glasses and dense films.", "g_per_cm3": 2.4}, "thermal_conductivity": {"method": "Calculated by the harmonic theory of Allen and Feldman, in r²SCAN+rVV10 without spin, by our plane-wave PAW DFT code. That relaxed each cell's atoms again at its volume, to 0.003 eV/Å, and found its force constants by perturbation theory, at 500 eV and Γ. They were interpolated to 4×4×4 wavevectors, with the long-ranged forces of the Born charges. A mode's diffusivity sums its couplings to the others by the heat flux, and we gave that sum's delta function a Gaussian's standard deviation of 1.8 meV, which is four spacings of the lower half of the modes. The modes have Bose–Einstein statistics, and the structure is frozen at every temperature. Anharmonicity, the long free paths of sound waves, any electrons' heat and a film's interfaces are left out.", "known_error": "It usually reads low, and it failed its check on films. For about 55 bulk oxide glasses at room temperature, it gave a median 0.8 of the measured value, and 0.65 to 1.1 for eight in ten. About a quarter of those were measured as diffusivities, which we multiplied by our own heat capacities. For 19 oxide and nitride films the median was 0.8 too, but that range was 0.5 to 1.6, and it predicted the changes between one laboratory's films no better than assuming none. In–Zn and In–Ga–Zn oxides read 0.45 to 0.75, and no oxide of Hf or Zr could be checked. Other temperatures are nearly unchecked, and the cold values can be much lower still, as Si₃N₄'s was at 100 K.", "numerical_tests": "In tests on three to fourteen oxide cells each, other k-points, a higher cutoff or HSE06 moved the value at 300 K by under 2%. Twice the atoms moved Al₂O₃'s by 2%, and SiO₂'s by −1 ± 8%. VASP's force constants, with our own sum, agreed within 3% in two cells.", "cautions": ["Some of these results are doubtful; see the notes after them."], "at_300_k_w_per_m_k": 0.844, "its_standard_error_over_the_cells": 0.03, "by_cell_at_300_k_w_per_m_k": {"1": 0.798, "2": 0.851, "3": 0.782, "4": 0.802, "5": 0.84, "6": 0.992}, "thermal_diffusivity_at_300_k_mm2_per_s": 0.416, "by_temperature_w_per_m_k": {"100 K": 0.389, "150 K": 0.554, "200 K": 0.678, "250 K": 0.772, "300 K": 0.844, "400 K": 0.947, "500 K": 1.01, "600 K": 1.06}, "notes_on_the_results": {"cautions": ["In cell 3, some interpolated modes away from Γ are imaginary, and are left out."]}}, "minimum_thermal_conductivity": {"method": "Cahill and Pohl's formula, for comparison, with the speeds of sound from Voigt's averages of VASP's r²SCAN+rVV10 elastic constants. For those a learned potential proposed how the ions follow a strain.", "known_error": "For about 75 oxides and nitrides, the value at 300 K was a median 1.0 times the measured one, and 0.7 to 1.6 for eight in ten. Such cells' Young's moduli average about a fifth under the measured ones, so the speeds are probably a tenth low.", "longitudinal_and_transverse_speeds_km_per_s": [5.84, 3.31], "at_300_k_w_per_m_k": 1.1, "at_high_temperature_w_per_m_k": 1.3}, "thermodynamics": {"method": "Our harmonic sums over the same r²SCAN+rVV10 modes of our DFT code, at constant volume.", "known_error": "They weren't checked against measurements. They leave out anharmonicity, expansion, the glass transition and the configurational entropy.", "heat_capacity_j_per_g_k": {"100 K": 0.291, "150 K": 0.458, "200 K": 0.607, "250 K": 0.736, "300 K": 0.846, "400 K": 1.02, "500 K": 1.13, "600 K": 1.22}, "vibrational_entropy_at_300_k_j_per_k_and_mole_of_atoms": 13.0, "zero_point_energy_mev_per_atom": 115.0}, "vibrations": {"method": "Our sums over the same harmonic r²SCAN+rVV10 modes and Allen–Feldman diffusivities of our DFT code, with the cells pooled. A participation ratio is 1 where all atoms share a mode's energy equally.", "known_error": "They weren't checked against measurements. In four cells of various glasses, VASP's wavenumbers agreed within about 5 cm⁻¹ (root mean square). So small a cell describes the lowest band poorly, and overstates a localised mode's participation ratio.", "columns": ["per cent of the modes", "their mean diffusivity in mm²/s", "per cent of the conductivity at 300 K", "their mean participation ratio at Γ", "per cent of the infrared intensity at Γ, by the Born charges of every cell"], "by_wavenumber_per_cm": {"0 to 100": [5.0, 0.748, 15.8, 0.33, 0.1], "100 to 200": [11.4, 0.542, 25.3, 0.4, 0.7], "200 to 300": [11.3, 0.473, 20.5, 0.39, 1.9], "300 to 400": [9.6, 0.413, 13.6, 0.38, 3.2], "400 to 500": [8.5, 0.346, 8.7, 0.38, 4.1], "500 to 600": [8.2, 0.274, 5.6, 0.37, 5.1], "600 to 700": [10.8, 0.224, 4.9, 0.31, 8.5], "700 to 800": [8.1, 0.223, 2.9, 0.31, 8.5], "800 to 900": [4.3, 0.175, 1.0, 0.21, 5.2], "900 to 1000": [3.9, 0.132, 0.5, 0.15, 5.5], "1000 to 1100": [3.6, 0.123, 0.3, 0.15, 4.8], "1100 to 1200": [1.9, 0.087, 0.1, 0.09, 5.7], "1200 to 1300": [3.8, 0.18, 0.3, 0.13, 12.7], "1300 to 1400": [2.9, 0.222, 0.2, 0.12, 10.6], "1400 to 1500": [3.7, 0.217, 0.2, 0.11, 13.7], "1500 to 1600": [2.6, 0.295, 0.1, 0.1, 8.4], "1600 to 1700": [0.3, 0.077, 0.0, 0.03, 0.9], "2100 to 2200": [0.1, 0.041, 0.0, 0.02, 0.3]}}, "dielectric_response": {"method": "Perturbation theory in r²SCAN+rVV10 by our DFT code, on a shifted 2×2×2 mesh, with the ions' part from the harmonic modes at Γ. One soft mode can dominate that part in a cell, so these are medians over every cell.", "known_error": "These weren't themselves checked against measurements. In 356 oxide cells both constants were a median 2% above those of a method in VASP, whose static constant erred by about 25% against measured oxides. That one was 1.6 to 1.8 times too high for five of nine films with much La or Zr, and only 0.4 to 0.6 of the four highest measured constants, those of Nb₂O₅, SrTa₂O₆, LaLuO₃ and a bismuth borate.", "electronic_dielectric_constant": 2.43, "static_dielectric_constant": 5.28, "mean_born_charges_e": {"Al": 2.79, "B": 2.23, "O": -1.63}}, "notes_on_the_results": {"caution": ["In these cells, as last relaxed in r²SCAN+rVV10 by our DFT code, boron has only two neighbours within 2 Å at 1 of 144 sites. The learned potential's fast quench often leaves such atoms, which a real glass needn't have. In r²SCAN+rVV10, cells with them typically have a harmonic mode at 1,800 to 2,100 cm⁻¹, which cells without them lack."]}, "run_times": ["r²SCAN+rVV10 relaxation, perturbation theory with a field and Allen–Feldman sums in our DFT code, 6 runs (100 atoms): 267 to 454 s each on 16 vCPUs (AMD EPYC)."]}